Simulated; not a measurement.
{"formula": "Zn2GeSiN4", "space_group": "P2_1", "property": "dielectric response", "method": {"name": "r²SCAN perturbation theory, at 0 K", "program": "dft", "known_error": "In our tests against measurements, in r²SCAN, electronic permittivities of main-group and closed-shell compounds were typically 4% too high (65 crystals), and static ones under 20 were 4% off (85, mostly measured at room temperature)."}, "notes": ["The indices and the reflectance, at normal incidence, hold well below the gap and above the vibrations, and the polarisability is by Clausius and Mossotti's relation. A single permittivity is a mean over directions, and the single index and the reflectance follow from the mean electronic permittivity. The principal indices are listed lowest first, and the birefringence is their spread.", "Tensors have x along a and y in the plane of a and b, and a Born tensor is that of the atom at its site's listed position, with a row for each direction of the field. An element's sites are numbered in the structure's order.", "The listed frequencies are harmonic, at Γ and transverse, with each degenerate set given once. Stability away from Γ wasn't calculated.", "The static permittivity is for a cell that keeps its shape, so it leaves out any part from a piezoelectric strain.", "The remaining notes are on the crystal's structure and ground state.", "The gap in r²SCAN is typically 20 to 30% too narrow, by our tests."], "caution": "Some of these results are doubtful; see the notes after them.", "values": {"static_permittivity": 9.68, "electronic_permittivity": 5.11, "ionic_permittivity": 4.57, "refractive_index": 2.26, "principal_refractive_indices": [2.248, 2.262, 2.274], "birefringence": 0.026, "reflectance_below_the_gap": 0.15, "electronic_polarisability_Å3_per_formula_unit": 11.9, "static_permittivity_tensor": [[9.57, 0, 0.05], [0, 10.1, 0], [0.05, 0, 9.35]], "electronic_permittivity_tensor": [[5.07, 0, -0.02], [0, 5.17, 0], [-0.02, 0, 5.1]], "born_charges_e": [{"site": "Zn1", "mean": 1.99, "tensor": [[1.9, 0.02, -0.08], [-0.1, 2.07, -0.03], [0.01, 0.01, 2.01]]}, {"site": "Zn2", "mean": 1.98, "tensor": [[1.89, 0.06, 0.02], [-0.02, 2.06, 0.03], [0.05, -0.06, 2.0]]}, {"site": "Ge", "mean": 3.2, "tensor": [[3.2, 0.01, 0.04], [-0.1, 3.31, -0.11], [-0.01, 0.08, 3.09]]}, {"site": "Si", "mean": 3.22, "tensor": [[3.3, 0.04, 0.18], [-0.02, 3.22, 0.04], [-0.14, 0.05, 3.14]]}, {"site": "N1", "mean": -2.66, "tensor": [[-2.3, 0.1, 0.12], [0.12, -3.06, -0.33], [0.29, -0.31, -2.62]]}, {"site": "N2", "mean": -2.58, "tensor": [[-2.78, -0.02, -0.36], [-0.05, -2.37, 0.13], [-0.35, 0.18, -2.61]]}, {"site": "N3", "mean": -2.62, "tensor": [[-3.01, 0.13, 0.16], [0.08, -2.36, 0.09], [0.3, 0.1, -2.49]]}, {"site": "N4", "mean": -2.53, "tensor": [[-2.2, -0.09, -0.07], [-0.1, -2.88, -0.27], [-0.14, -0.28, -2.52]]}], "infrared_active_frequencies_cm-1": [138, 141, 142, 161, 171, 173, 174, 191, 191, 210, 220, 221, 250, 278, 287, 325, 328, 379, 417, 437, 465, 466, 490, 490, 515, 527, 534, 556, 588, 593, 627, 639, 644, 650, 674, 689, 734, 778, 796, 819, 821, 839, 859, 882, 899], "permittivity_that_each_adds": [0.0, 0.0, 0.01, 0.0, 0.0, 0.02, 0.0, 0.0, 0.01, 0.03, 0.14, 0.01, 0.12, 0.24, 0.12, 0.15, 0.12, 0.24, 0.0, 0.01, 0.02, 0.0, 0.31, 0.07, 0.46, 0.22, 0.27, 0.0, 0.14, 0.08, 0.03, 0.11, 0.36, 0.41, 0.02, 0.0, 0.11, 0.07, 0.06, 0.24, 0.0, 0.11, 0.0, 0.14, 0.08], "other_optical_frequencies_cm-1": [], "highest_polar_longitudinal_frequency_cm-1": 951}, "structure": {"cell": {"a": 5.343, "b": 5.098, "c": 6.342, "beta": 90.25}, "sites": [["Zn", "2a", 0.0787, 0, 0.3721], ["Zn", "2a", 0.4106, 0.5009, 0.8788], ["Ge", "2a", 0.4245, 0.503, 0.3704], ["Si", "2a", 0.0742, -0.0011, 0.8786], ["N", "2a", 0.0573, 0.3423, 0.9035], ["N", "2a", 0.091, 0.4007, 0.3482], ["N", "2a", 0.3864, 0.8991, 0.8603], ["N", "2a", 0.4361, 0.8653, 0.3879]], "relaxed_in": "r²SCAN", "starting_structure": "a calculated one from the Materials Project"}, "ground_state": {"method": "r²SCAN", "program": "dft", "energy_above_hull_meV_per_atom": 6, "magnetic_order": "none"}, "notes_on_the_results": {"notes": ["The k-mesh may be coarse for the vibrations. It wasn't refined further, since a small error in their forces would change the static permittivity by under 4%.", "Of the 4.57 that the ions add to the mean permittivity, 0.46 comes from the vibration at 515 cm⁻¹ (kinetic energy 67% N and 29% Si) and 0.41 from that at 650 cm⁻¹ (84% N). The lowest vibration that adds 0.1 or more is at 220 cm⁻¹ (54% Zn and 31% Ge), and adds 0.14. The polar vibrations' mean frequency, weighted by what each adds and taken over inverse squares, is 439 cm⁻¹. That leaves out those under 220 cm⁻¹, which together add only 0.08.", "The lowest optical vibration's kinetic energy is 80% Zn and 10% Ge, and the highest one's 86% N and 14% Si."]}, "run_times": {"this_property": ["r²SCAN DFPT Γ-point phonons, permittivity and Born charges with their ground state (16 atoms, 54 k-points, further k-points of its own for the field's response): 1.7 min on 4 vCPUs (Intel Xeon 6975P-C)."]}}